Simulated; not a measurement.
{"film": "amorphous In–Ga–Zn oxide (In:Ga:Zn = 1:2:1)", "defect": "none", "method": "Plane-wave PAW DFT in VASP 6.6.1, with the potentials In_d, Ga_d_GW, Zn, O and H, at 450 eV, in a periodic amorphous cell of about 72 metal atoms, made self-consistent at the one k-point (¼, ¼, ¼). Each run begins with a rough one in PBEsol, which in a charged cell gives a BRMIX warning, as it starts from neutral atoms. Every run is a single point at a structure that r²SCAN relaxed in our DFT code, in a cell that a learned potential had quenched. r²SCAN and LAK are meta-GGAs, and HSE06 is a screened hybrid. A quadrupole coupling, as NMR sees it, is C_Q = eQV_zz/h, where V_zz is the largest principal value in size of the electric field gradient at the nucleus, with the atoms at rest and no spin. η is that tensor's asymmetry, from 0 to 1, and near 1 the sign of C_Q means little. Q is 2.85783 for ²H, −25.58 for ¹⁷O, 772 for ¹¹⁵In, 107 for ⁷¹Ga and 122 for ⁶⁷Zn, in mb (Pyykkö, Mol. Phys. 116, 1328, 2018), the last good to 8%. The cores are frozen, so their polarisation is left out. Semicore r²SCAN frees the s and p shells under the metals' d shells, with their _sv_GW potentials at 520 eV. In, Ga and Zn count as bonded to O within 2.65, 2.35 and 2.5 Å, and to H within 2.45, 2.2 and 2.25, and H to O within 1.3.", "film's_making": "The film is modelled by 8 cubic, periodic and stoichiometric cells of 171 atoms, with no surface and no hydrogen of their own. A learned potential cooled each from a melt, at 10 K/ps from 1,900 to 700 K, at no pressure. r²SCAN relaxed the cells to zero pressure, though a cube keeps a shear stress of about 1 GPa, and aged them: it put a vacancy (neutral, and +2) or a proton at each O, or a hydride beside each metal atom, relaxed, undid that and relaxed again, and kept any form that was over 0.04 eV lower with no O–O or metal–metal bond. A wider search can still find lower ones. A sputtered or ALD film isn't made so, and its structure may differ.", "known_errors": "Against PySCF's r²SCAN with all electrons in 11 small molecules, the gradients at In, Ga and Zn were on average 10 to 12% too small with the usual potentials, and 2 to 4% with semicore ones, which free the next s and p shells. With either they were about 4% too small at O, and 3% too large at H. In four cells of amorphous InGaZnO₄, semicore potentials raised In's by 10%, Ga's by 9% and Zn's by 4%. No value here is corrected for that. In five defects' cells with the usual potentials, a cutoff of 600 eV or four k-points moved an element's in r²SCAN by under 1% on average. No larger cell was tried, and no second code has repeated a film.", "lab_check": "Against seven measured couplings of Zn, Ga and O in crystalline oxides and hydroxides, r²SCAN's median miss was 20%, which misses our bar of 15%, LAK's 20% and HSE06's 18%. r²SCAN's were 20 to 26% too small at three Ga, 43% at the one Zn, and up to 17% too large at three O. With semicore potentials, which we tried afterwards, its median miss was 18%. We found none at In or H, or in a film.", "series": "Quadrupole couplings: perfect cells of amorphous In–Ga–Zn oxide (In:Ga:Zn = 1:2:1)", "cell": {"name": "cell 8", "atoms": "In18 Ga36 Zn18 O99", "side_Å": 12.93, "film's_density_g/cm³": 5.66}, "¹¹⁵In": {"columns": "the atom (and its neighbours), its shortest and longest bonds in Å, C_Q in MHz in r²SCAN, LAK, HSE06 and semicore r²SCAN, and η in r²SCAN", "rows": ["0 (6 O) 2.08 2.37 202 200 211 210 0.84", "1 (6 O) 2.05 2.38 195 195 203 206 0.93", "2 (5 O) 2.06 2.19 78 77 84 92 0.87", "3 (5 O) 2.04 2.19 289 285 302 326 0.10", "4 (6 O) 2.07 2.44 -125 -126 -131 143 0.92", "5 (6 O) 2.18 2.39 -139 -137 -147 158 0.91", "6 (5 O) 1.99 2.30 -304 -300 -324 -332 0.94", "7 (6 O) 2.09 2.27 142 140 148 160 0.74", "8 (6 O) 2.10 2.39 -117 -116 -121 -127 0.67", "9 (6 O) 2.04 2.37 -353 -351 -371 -373 0.70", "10 (5 O) 2.07 2.29 372 367 392 420 0.57", "11 (5 O) 2.10 2.21 239 234 254 270 0.26", "12 (5 O) 2.04 2.20 -291 -289 -307 -309 0.62", "13 (6 O) 2.04 2.41 -313 -311 -331 -333 0.50", "14 (6 O) 2.06 2.59 210 210 221 228 0.58", "15 (6 O) 2.11 2.22 -88 -87 -94 -89 0.15", "16 (6 O) 2.09 2.52 203 202 214 220 0.50", "17 (5 O) 2.09 2.19 248 248 261 262 0.78"], "mean_size_of_C_Q_MHz": {"all": {"r²SCAN": 217, "LAK": 215, "HSE06": 229, "semicore r²SCAN": 237}, "the 7 with 5 O": {"r²SCAN": 260, "LAK": 257, "HSE06": 275, "semicore r²SCAN": 287}, "the 11 with 6 O": {"r²SCAN": 190, "LAK": 189, "HSE06": 199, "semicore r²SCAN": 204}}}, "⁷¹Ga": {"columns": "the atom (and its neighbours), its shortest and longest bonds in Å, C_Q in MHz in r²SCAN, LAK, HSE06 and semicore r²SCAN, and η in r²SCAN", "rows": ["18 (4 O) 1.83 1.87 12.2 12.3 12.6 13.3 0.44", "19 (5 O) 1.88 2.02 -15.0 -15.2 -15.6 -16.0 0.75", "20 (6 O) 1.90 2.29 21.9 22.2 22.6 23.8 0.48", "21 (4 O) 1.80 1.86 -14.2 -14.2 -14.8 -15.5 0.49", "22 (4 O) 1.83 1.96 -15.3 -15.3 -15.9 -16.6 0.23", "23 (5 O) 1.83 2.01 -8.5 -8.6 -8.9 -8.8 0.10", "24 (4 O) 1.80 1.94 16.9 17.0 17.6 18.5 0.06", "25 (5 O) 1.92 2.04 20.3 20.4 21.0 22.8 0.15", "26 (4 O) 1.81 1.88 23.1 23.0 23.7 25.2 0.64", "27 (4 O) 1.82 1.88 20.6 20.5 21.5 22.2 0.02", "28 (5 O) 1.82 2.01 -18.6 -18.7 -19.2 -20.5 0.65", "29 (5 O) 1.83 2.22 -20.5 -20.7 -21.5 -21.9 0.82", "30 (4 O) 1.83 1.84 -3.4 -3.3 3.5 -3.6 0.98", "31 (4 O) 1.82 1.88 13.1 13.3 13.8 14.1 0.36", "32 (4 O) 1.85 1.91 -14.3 -14.4 -15.0 -16.3 0.59", "33 (5 O) 1.88 2.01 10.1 10.1 10.4 11.3 0.91", "34 (5 O) 1.89 2.05 -10.4 -10.5 -10.8 -10.9 0.67", "35 (5 O) 1.85 2.30 21.4 21.7 22.1 22.9 0.79", "36 (4 O) 1.79 1.90 11.1 11.2 11.8 12.0 0.24", "37 (5 O) 1.86 1.98 11.7 11.7 12.0 12.4 0.40", "38 (5 O) 1.89 2.11 -19.0 -19.2 -19.8 -20.8 0.71", "39 (6 O) 1.92 2.16 -8.4 -8.5 -8.8 -8.8 0.11", "40 (4 O) 1.84 1.92 16.6 16.8 17.2 18.6 0.44", "41 (5 O) 1.91 2.00 22.5 22.6 23.2 24.5 0.18", "42 (4 O) 1.83 1.86 9.8 9.7 10.0 10.9 0.47", "43 (5 O) 1.90 2.03 5.5 5.5 5.8 5.7 0.82", "44 (4 O) 1.80 1.88 -19.6 -19.5 -20.4 -21.1 0.94", "45 (4 O) 1.83 1.90 -18.3 -18.3 -19.2 -20.6 0.90", "46 (4 O) 1.82 1.86 9.5 9.4 9.7 10.3 0.70", "47 (4 O) 1.82 1.85 13.7 13.5 14.2 14.6 0.29", "48 (5 O) 1.89 2.06 8.7 8.7 9.0 9.4 0.32", "49 (5 O) 1.84 2.00 -8.5 -8.6 -8.9 -9.2 0.11", "50 (5 O) 1.85 2.04 12.9 13.0 13.5 14.2 0.25", "51 (4 O) 1.81 1.90 -20.6 -20.6 -21.6 -22.4 0.85", "52 (4 O) 1.82 1.91 -9.9 -9.9 -10.2 -10.8 0.92", "53 (5 O) 1.86 2.04 9.2 9.4 9.7 9.7 0.69"], "mean_size_of_C_Q_MHz": {"all": {"r²SCAN": 14.3, "LAK": 14.4, "HSE06": 14.9, "semicore r²SCAN": 15.6}, "the 18 with 4 O": {"r²SCAN": 14.6, "LAK": 14.6, "HSE06": 15.1, "semicore r²SCAN": 15.9}, "the 16 with 5 O": {"r²SCAN": 13.9, "LAK": 14.0, "HSE06": 14.5, "semicore r²SCAN": 15.1}}}, "⁶⁷Zn": {"columns": "the atom (and its neighbours), its shortest and longest bonds in Å, C_Q in MHz in r²SCAN, LAK, HSE06 and semicore r²SCAN, and η in r²SCAN", "rows": ["54 (4 O) 1.94 2.02 15.4 15.7 15.7 16.5 0.73", "55 (4 O) 1.87 2.12 -22.9 -23.1 -24.1 -23.2 0.86", "56 (4 O) 1.91 2.03 31.0 31.6 31.2 32.6 0.24", "57 (4 O) 1.88 2.11 23.8 24.1 24.3 24.3 0.93", "58 (4 O) 1.89 2.24 30.4 31.1 30.9 31.6 0.18", "59 (4 O) 1.91 2.18 32.3 32.9 32.5 32.9 0.17", "60 (5 O) 1.94 2.35 23.9 24.4 24.0 25.5 0.86", "61 (4 O) 1.91 2.07 24.7 25.2 25.0 25.9 0.49", "62 (5 O) 1.96 2.17 -17.6 -17.8 -17.9 -17.5 0.60", "63 (4 O) 1.95 2.06 -21.7 -22.0 -22.3 -22.8 0.91", "64 (4 O) 1.96 2.12 -20.8 -21.2 -21.7 -22.8 0.76", "65 (4 O) 1.92 2.03 -17.2 -17.3 -17.7 -18.0 0.94", "66 (4 O) 1.87 2.02 -22.4 -22.6 -23.4 -21.5 0.77", "67 (4 O) 1.96 2.13 40.3 41.2 40.5 42.5 0.30", "68 (4 O) 1.92 2.21 32.5 33.2 32.9 33.9 0.24", "69 (4 O) 1.90 2.03 29.4 29.9 29.7 30.4 0.41", "70 (5 O) 1.93 2.18 -17.4 -17.6 -18.1 -18.1 0.48", "71 (3 O) 1.84 1.96 54.1 54.7 54.6 56.6 0.48"], "mean_size_of_C_Q_MHz": {"all": {"r²SCAN": 26.5, "LAK": 27.0, "HSE06": 27.0, "semicore r²SCAN": 27.6}, "the 14 with 4 O": {"r²SCAN": 26.1, "LAK": 26.5, "HSE06": 26.6, "semicore r²SCAN": 27.1}, "the 3 with 5 O": {"r²SCAN": 19.6, "LAK": 19.9, "HSE06": 20.0, "semicore r²SCAN": 20.4}}}, "¹⁷O": {"columns": "the atom (and its neighbours), its shortest and longest bonds in Å, C_Q in MHz in r²SCAN, LAK, HSE06 and semicore r²SCAN, and η in r²SCAN", "rows": ["72 (InGaZn) 1.85 2.06 4.47 4.15 4.71 4.47 0.28", "73 (Ga2Zn2) 1.85 2.17 -2.02 -1.85 -2.19 -2.04 0.33", "74 (Ga2Zn) 1.89 1.98 4.07 3.77 4.19 4.09 0.33", "75 (In2GaZn) 2.07 2.20 2.28 2.09 2.48 2.28 0.49", "76 (In3Zn) 2.11 2.20 -1.92 -1.75 -2.00 -1.91 0.83", "77 (In2GaZn) 2.00 2.19 1.76 1.64 1.89 1.77 0.79", "78 (InGaZn) 1.80 2.14 5.35 4.93 5.59 5.36 0.52", "79 (Ga2Zn) 1.82 1.96 5.75 5.35 5.90 5.75 0.43", "80 (InGa2) 1.88 2.15 -4.15 -4.00 -4.24 -4.16 0.57", "81 (InGa2Zn) 1.84 2.33 -3.51 -3.31 -3.65 -3.51 0.85", "82 (InGa2) 1.85 2.09 5.22 4.82 5.46 5.24 0.89", "83 (In2Ga) 2.04 2.16 6.15 5.66 6.43 6.15 0.34", "84 (GaZn2) 1.84 1.92 4.75 4.38 4.92 4.76 0.37", "85 (InGaZn) 1.84 2.10 4.78 4.50 4.91 4.78 0.49", "86 (InGa2Zn) 1.92 2.15 -1.52 -1.47 1.62 1.52 1.00", "87 (In2Ga) 1.82 2.19 5.27 4.86 5.53 5.28 0.54", "88 (Ga2Zn) 1.83 1.95 4.83 4.56 4.96 4.84 0.72", "89 (InGa2Zn) 1.90 2.19 -1.18 -1.09 -1.21 -1.16 0.33", "90 (In3Ga) 1.97 2.24 2.10 2.00 2.17 2.11 0.39", "91 (InZn2) 1.87 1.99 5.72 5.28 5.93 5.72 0.52", "92 (Ga2Zn2) 1.84 2.18 -2.10 -1.97 -2.24 -2.12 0.98", "93 (In2Ga) 1.84 2.14 4.49 4.08 4.76 4.50 0.51", "94 (Ga3) 1.86 1.94 4.52 4.20 4.68 4.54 0.30", "95 (InGa2Zn) 1.88 2.22 2.26 2.16 2.28 2.25 0.23", "96 (Ga3Zn) 1.88 2.29 3.34 3.13 3.50 3.36 0.74", "97 (InGaZn2) 1.96 2.11 -1.11 -1.00 -1.17 -1.09 0.07", "98 (Ga3Zn) 1.94 2.06 2.93 2.82 3.05 2.95 0.35", "99 (In3Ga) 1.88 2.39 -2.30 -2.24 -2.32 -2.31 0.38", "100 (Ga2Zn2) 1.89 2.18 2.82 2.70 2.95 2.82 0.65", "101 (InGa2) 1.84 2.06 5.05 4.65 5.29 5.06 0.23", "102 (InGa2) 1.92 2.07 5.34 5.00 5.53 5.34 0.39", "103 (InGaZn) 1.82 2.11 4.28 3.98 4.42 4.28 0.78", "104 (In3) 2.04 2.07 3.78 3.45 4.04 3.77 0.14", "105 (In2Ga2) 1.94 2.44 5.17 4.98 5.23 5.18 0.56", "106 (Ga3) 1.80 1.97 5.71 5.28 5.91 5.74 0.60", "107 (InGaZn2) 1.97 2.22 2.45 2.29 2.55 2.45 0.05", "108 (Ga2Zn) 1.80 1.97 5.55 5.17 5.72 5.56 0.40", "109 (InGa2) 1.83 2.28 4.55 4.26 4.70 4.56 0.69", "110 (Ga3) 1.84 1.98 4.76 4.37 4.97 4.78 0.19", "111 (Ga3) 1.85 2.05 5.89 5.49 6.11 5.91 0.89", "112 (In2Ga2) 2.00 2.30 2.74 2.54 2.94 2.73 0.26", "113 (Ga2Zn) 1.84 1.88 5.99 5.66 6.13 6.00 0.30", "114 (In2GaZn) 1.97 2.17 2.41 2.33 2.48 2.41 0.69", "115 (Ga3) 1.82 1.98 -2.75 -2.58 -2.87 -2.77 0.87", "116 (Ga2Zn) 1.83 1.94 5.27 4.82 5.49 5.28 0.16", "117 (InGa2Zn) 1.88 2.34 3.52 3.41 3.52 3.50 0.83", "118 (Ga2Zn) 1.83 2.01 5.55 5.22 5.71 5.56 0.60", "119 (In2Ga) 1.82 2.09 5.19 4.82 5.41 5.20 0.36", "120 (In2GaZn) 1.94 2.30 -1.78 -1.65 -1.95 -1.77 0.84", "121 (In2Ga2) 1.88 2.59 3.33 -3.14 3.50 3.34 0.99", "122 (InGa2) 1.83 2.24 5.40 5.00 5.67 5.42 0.87", "123 (In2Zn2) 1.95 2.37 4.11 3.82 4.30 4.10 0.42", "124 (Ga2Zn) 1.81 1.90 5.64 5.27 5.82 5.66 0.47", "125 (InGa2) 1.86 2.19 5.25 4.85 5.50 5.26 0.83", "126 (InGa2) 1.84 2.13 5.63 5.21 5.91 5.64 0.76", "127 (Ga2) 1.81 1.86 4.79 4.49 4.98 4.81 0.63", "128 (In2Ga2) 1.94 2.11 -1.30 -1.30 -1.30 -1.31 0.62", "129 (GaZn3) 1.90 2.12 1.80 1.69 1.88 1.80 0.62", "130 (In3Zn) 1.96 2.39 -2.21 -2.07 -2.35 -2.20 0.93", "131 (Ga2Zn) 1.83 1.96 5.04 4.74 5.19 5.05 0.35", "132 (InGaZn) 1.84 2.06 5.23 4.77 5.49 5.22 0.57", "133 (In2Ga) 1.86 2.19 -4.53 -4.25 -4.73 -4.53 0.94", "134 (In2GaZn) 1.94 2.22 -2.07 -2.01 -2.16 -2.08 0.70", "135 (InGaZn) 1.84 2.04 5.60 5.15 5.82 5.59 0.42", "136 (InGa2Zn) 1.92 2.18 -1.25 -1.27 -1.28 -1.26 0.27", "137 (In3Ga) 1.92 2.38 1.55 1.42 1.64 1.55 0.64", "138 (GaZn3) 1.85 2.21 -2.88 -2.76 -2.99 -2.90 0.46", "139 (Ga3) 1.86 1.92 4.45 4.07 4.71 4.47 0.63", "140 (InGa2) 1.91 2.15 6.77 6.36 7.00 6.79 0.23", "141 (InGa2Zn) 1.89 2.35 3.38 3.21 3.50 3.39 0.53", "142 (InGa2) 1.82 2.14 4.53 4.23 4.69 4.54 0.52", "143 (In3Ga) 1.97 2.27 -2.29 -2.20 -2.35 -2.28 0.12", "144 (InGa2) 1.85 2.20 6.01 5.68 6.20 6.03 0.39", "145 (InGaZn2) 1.96 2.20 2.37 -2.22 2.47 2.38 0.98", "146 (InGa2) 1.85 2.11 4.95 4.58 5.17 4.95 0.34", "147 (In3Ga) 1.86 2.29 1.71 1.65 1.77 1.70 0.14", "148 (InGa2) 1.83 2.13 5.82 5.41 6.05 5.84 0.51", "149 (InGa3) 1.87 2.41 3.62 3.42 3.75 3.63 0.37", "150 (In2Ga) 1.86 2.09 4.79 -4.55 4.96 4.78 0.97", "151 (InGa2Zn) 1.94 2.10 -2.07 2.07 -2.04 -2.07 0.99", "152 (In2GaZn) 1.85 2.33 -2.05 -1.93 -2.13 -2.05 0.95", "153 (InGa2Zn) 1.86 2.35 1.96 1.91 2.03 1.97 0.76", "154 (Ga2Zn) 1.82 1.91 5.98 5.59 6.19 6.00 0.58", "155 (InGa2Zn) 1.94 2.10 -2.48 -2.27 -2.65 -2.47 0.19", "156 (InGaZn) 1.81 2.10 3.24 -2.94 3.44 3.25 0.96", "157 (InGaZn2) 1.93 2.07 2.82 2.73 2.90 2.81 0.57", "158 (Ga2Zn) 1.83 1.98 -5.42 -5.13 -5.63 -5.44 0.90", "159 (Ga2Zn) 1.88 1.95 4.15 3.84 4.35 4.16 0.10", "160 (InGaZn) 1.85 2.18 6.09 5.71 6.31 6.09 0.78", "161 (In2Ga2) 1.92 2.52 -4.02 -3.85 -4.13 -4.02 0.79", "162 (Ga2Zn) 1.79 2.02 -5.13 -4.79 -5.38 -5.16 0.67", "163 (InGa2) 1.82 2.04 -3.61 -3.45 3.80 -3.62 0.98", "164 (Ga2Zn2) 1.95 2.03 -2.31 -2.22 -2.39 -2.32 0.69", "165 (InGa2Zn) 1.88 2.18 3.67 3.49 3.84 3.67 0.41", "166 (Ga3) 1.83 2.03 5.87 5.50 6.02 5.89 0.44", "167 (Ga2Zn) 1.88 2.01 4.90 4.58 5.11 4.91 0.85", "168 (GaZn2) 1.84 1.96 4.72 4.42 4.87 4.72 0.88", "169 (In2Ga) 1.84 2.18 5.16 4.78 5.46 5.16 0.28", "170 (Ga2Zn) 1.85 1.96 5.55 5.20 5.73 5.55 0.42"], "mean_size_of_C_Q_MHz": {"all": {"r²SCAN": 3.94, "LAK": 3.69, "HSE06": 4.1, "semicore r²SCAN": 3.94}, "the 55 with 3 metals": {"r²SCAN": 5.07, "LAK": 4.72, "HSE06": 5.27, "semicore r²SCAN": 5.08}, "the 43 with 4 metals": {"r²SCAN": 2.48, "LAK": 2.35, "HSE06": 2.58, "semicore r²SCAN": 2.48}}}, "run_times": ["r²SCAN ground state, with core levels and field gradients, in VASP (171 atoms): 720 s on 16 vCPUs (Intel Xeon).", "LAK ground state, with core levels and field gradients, in VASP (171 atoms): 942 s on 16 vCPUs (AMD EPYC).", "HSE06 ground state, with core levels and field gradients, in VASP (171 atoms): 3,872 s on 16 vCPUs (AMD EPYC).", "semicore r²SCAN ground state, with core levels and field gradients, in VASP (171 atoms): 2,639 s on 16 vCPUs (AMD EPYC)."]}